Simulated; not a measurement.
{"formula": "Sr3Zn2P4", "space_group": "C2/m", "property": "Seebeck coefficient against doping and temperature", "of": {"carriers": "holes"}, "method": {"name": "Boltzmann equation at a constant relaxation time, on r²SCAN's bands with spin–orbit coupling", "program": "The DFT code and BoltzTraP2 26.3.1", "known_error": "In our tests on six undoped semimetals at 300 K, it had the wrong sign in four, and missed the measured coefficients by 9 to 177 μV/K. In later tests with the DFT code on ScAs and WSi₂, whose bands overlap by over 1 eV, it had the right signs, and missed their small coefficients by up to 7 μV/K. In our tests on 18 doped crystals with gaps under 1 eV in r²SCAN, it missed 76 measured coefficients by 24 μV/K in the median, and nine in ten by under 100."}, "notes": ["BoltzTraP2 interpolated the bands from 422 k-points that symmetry leaves distinct, and misses further points near the edges by about 1 meV.", "Each mass is that of one parabolic band with as many holes and the same conductivity or Seebeck coefficient. Those are of the holes alone, and count the undoped crystal's own among them.", "While one sign of carrier conducts, the coefficient depends on how the relaxation time changes with energy, and not on its length. The second set of values has scattering in proportion to the density of states, which in doped crystals missed measurements by more, nearly always falling short, and sometimes had the wrong sign. Among undoped semimetals it had the measured sign in CoSi, NbP, NbAs, TaAs and ScAs, but on r²SCAN's bands not in Fe₂VAl.", "Doping only moves the Fermi level in the static crystal's bands, which is crude at 10²¹ per cm³. Phonon drag and polarons are left out, and whether the crystal can be so doped or so heated isn't calculated."], "caution": "Some of these results are doubtful; see the notes after them.", "structure": {"cell": {"a": 15.799, "b": 4.2, "c": 6.749, "beta": 112.94}, "sites": [["Sr", "2a", 0, 0, 0], ["Sr", "4i", 0.143, 0, 0.5756], ["Zn", "4i", 0.3287, 0, 0.0339], ["P", "4i", 0.2061, 0, 0.1783], ["P", "4i", 0.4897, 0, 0.3253]], "relaxed_in": "r²SCAN", "starting_structure": "a calculated one, made by putting other elements into a structure from the Materials Project or the Crystallography Open Database and relaxing it with the learned potential PET-OMat"}, "values": {"net_doping_per_cm3": [1e+18, 1e+19, 1e+20, 1e+21], "seebeck_coefficient_microvolt_per_K": {"300 K": [-5, 2, 50, 13], "600 K": [-3, 1, 41, 26], "900 K": [-6, -3, 28, 41]}, "seebeck_coefficient_with_scattering_by_density_of_states_microvolt_per_K": {"300 K": [18, 25, 52, 1], "600 K": [4, 8, 38, 2], "900 K": [-6, -3, 19, 3]}, "seebeck_coefficient_by_axis_microvolt_per_K": {"best conducting": {"300 K": [36, 42, 68, 13], "600 K": [49, 53, 76, 27], "900 K": [52, 54, 73, 43]}, "second": {"300 K": [-51, -46, 22, 12], "600 K": [-61, -57, -9, 23], "900 K": [-66, -63, -31, 32]}, "third": {"300 K": [45, 43, 31, 21], "600 K": [64, 62, 46, 57], "900 K": [72, 71, 63, 127]}}, "conductivity_over_relaxation_time_1e18_per_ohm_m_s": {"300 K": [6.6, 6.6, 8.0, 36], "600 K": [9.9, 9.9, 11, 35], "900 K": [13, 13, 14, 34]}, "conductivity_over_relaxation_time_by_axis_1e18_per_ohm_m_s": {"best conducting": {"300 K": [9.8, 10, 14, 70], "600 K": [15, 15, 18, 69], "900 K": [20, 20, 22, 66]}, "second": {"300 K": [9.3, 9.0, 8.7, 37], "600 K": [14, 14, 13, 35], "900 K": [19, 19, 18, 34]}, "third": {"300 K": [0.69, 0.71, 0.88, 1.5], "600 K": [0.71, 0.72, 0.86, 1.6], "900 K": [0.73, 0.74, 0.84, 1.9]}}, "undoped_seebeck_coefficient_microvolt_per_K": {"300 K": -5, "600 K": -4, "900 K": -6}, "undoped_seebeck_coefficient_with_scattering_by_density_of_states_microvolt_per_K": {"300 K": 17, "600 K": 3, "900 K": -6}, "undoped_seebeck_coefficient_by_axis_microvolt_per_K": {"best conducting": {"300 K": 35, "600 K": 49, "900 K": 51}, "second": {"300 K": -52, "600 K": -62, "900 K": -66}, "third": {"300 K": 45, "600 K": 64, "900 K": 72}}, "undoped_conductivity_over_relaxation_time_1e18_per_ohm_m_s": {"300 K": 6.6, "600 K": 9.9, "900 K": 13}, "undoped_conductivity_over_relaxation_time_by_axis_1e18_per_ohm_m_s": {"best conducting": {"300 K": 9.8, "600 K": 15, "900 K": 20}, "second": {"300 K": 9.3, "600 K": 14, "900 K": 19}, "third": {"300 K": 0.69, "600 K": 0.71, "900 K": 0.72}}, "undoped_carriers_of_each_sign_per_cm3": {"300 K": 5.1e+19, "600 K": 8.7e+19, "900 K": 1.3e+20}, "fermi_level_below_the_valence_band_top_eV": {"300 K": [0.05, 0.05, 0.09, 0.45], "600 K": [0.05, 0.06, 0.1, 0.44], "900 K": [0.05, 0.06, 0.1, 0.43]}, "conductivity_mass_in_electron_masses": {"300 K": [0.42, 0.42, 0.45, 0.78], "600 K": [0.48, 0.48, 0.5, 0.8], "900 K": [0.54, 0.54, 0.55, 0.83]}, "seebeck_mass_in_electron_masses": {"300 K": [0.76, 0.76, 0.73, 0.42], "600 K": [0.69, 0.69, 0.67, 0.43], "900 K": [0.64, 0.64, 0.63, 0.47]}, "highest_power_factor_over_relaxation_time_1e10_W_per_m_K2_s": {"300 K": 3.2, "600 K": 6.4, "900 K": 8.5}, "doping_at_that_power_factor_per_cm3": {"300 K": 2e+20, "600 K": 3e+20, "900 K": 5e+20}, "seebeck_coefficient_at_that_power_factor_microvolt_per_K": {"300 K": 53, "600 K": 61, "900 K": 62}, "overlap_of_these_bands_eV": 0.08}, "ground_state": {"method": "r²SCAN", "program": "dft", "energy_above_hull_meV_per_atom": 2, "magnetic_order": "none"}, "notes_on_the_results": {"notes": ["The undoped crystal's own electrons and holes change the coefficient by 10 μV/K or more up to 10²⁰ per cm³ at 300 K, up to 10²⁰ at 600 K and up to 10²⁰ at 900 K, and the second set's often at heavier doping and lower temperature too. Those values, of which some even have their sign reversed, hang on the overlap, and on giving electrons and holes the same relaxation time. r²SCAN can close a real gap. HSE06 gives these bands a gap of 0.26 eV.", "The bands have an overlap of 0.08 eV, against an overlap of 0.09 eV without spin–orbit coupling. A narrow gap or an overlap can change much with the method, and these results with it.", "Within 0.3 eV of their top, the valence bands have maxima at a point near k = (0.82, 0.01, −0.43) (2 valleys). Here k is in the reciprocal axes of the conventional cell. Valleys with a barrier of under 15 meV between them count as one.", "If the real crystal has a gap, even HSE06 may leave it too narrow or closed, since the structure was relaxed without one, which can move the bonds that set it.", "The undoped values hang on the overlap, and the coefficient above all on the assumption that electrons and holes have the same relaxation time. At 300 and 600 K the two sets disagree even in its sign, so the bands alone don't settle it.", "The values without an axis are for grains of all orientations side by side. In so low a symmetry the axes are the conductivity's principal ones, which are found anew at each doping and temperature. It can conduct under 5% as well along the third as it does at best, so the coefficient there is of little use, and a few carriers of the other sign can set it.", "The highest power factor is sought among the dopings of 10¹⁷ to 10²¹ per cm³ that give the coefficient the carriers' own sign, and leave the Fermi level within 0.5 eV of the overlap. At 300, 600 and 900 K its coefficient is under 100 μV/K in size, so the carriers' own conduction of heat would leave a poor thermoelectric.", "The remaining notes are on the crystal's structure and ground state.", "The ground state's bands, in r²SCAN, touch or overlap only slightly, and that functional can close a real gap."]}, "run_times": {"this_property": ["r²SCAN+SOC single point with band energies, 4 runs (9 atoms, 240 k-points): from 21 s (bands at 58 k-points) to 32 s (bands at 231 k-points) on 16 vCPUs (AMD EPYC), summing to 1.8 min.", "BoltzTraP2, band interpolation and Boltzmann transport (9 atoms, 6 bands, 422 irreducible k-points): 23 s on 4 vCPUs (AMD EPYC).", "BoltzTraP2, band interpolation and search for valleys (9 atoms, 6 bands, 422 irreducible k-points): 17 s on 4 vCPUs (AMD EPYC).", "Together these used 31 vCPU-minutes."]}}